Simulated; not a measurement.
{"series": "surface segregation, as the dopant changes (its sublattice: anion sites; crystal: InP; face: (001)-2×4 with mixed dimers; cover: none)", "what_changes": "the dopant", "about": "These values are gathered from the members' own records, and the series may have further members that aren't given here. A pair of members is compared in the methods that have both. The methods disagree on it if two put it in opposite orders, each by more than any stated margin, and it's otherwise too close to tell if one is within that margin. Signs are counted likewise. A percentage is null where the mean size is within the margin. Agreement between methods doesn't show that they're right.", "quantities": [{"quantity": "the segregation energy from a deep layer to the lowest site in the outermost layer of the atoms that it replaces, with any cover left in place, in eV", "methods_and_checks": ["Plane-wave PAW DFT on slabs in the DFT code, with no zero-point terms. The structures were relaxed with r²SCAN+rVV10, and any other method is a single point on those. This sort of step missed our check against measurements. Against 6 measured segregation enthalpies on Si(001) and Ge(001), r²SCAN+rVV10 was off by 0.29 eV on average (53% of their mean size), and too low in 4. On the same structures the error was 0.30 eV (53%) in HSE06-D3(BJ), 0.26 eV (47%) in rev-vdW-DF2, 0.28 eV (51%) in RPBE. Of 9 differences over 0.3 eV between those cases, r²SCAN+rVV10 had the right sign in 8, and was off by 0.39 eV (72%) on average. The references are all one laboratory's, from growth that may not have reached equilibrium, and no compound was checked. RPBE has no dispersion term, so can put a state that dispersion binds, as it does a large adsorbed molecule, far too high. The methods' agreement is therefore also counted without it. "], "members": [{"member": "As", "r²SCAN+rVV10": -0.25, "HSE06-D3(BJ)": -0.24, "rev-vdW-DF2": -0.28, "RPBE": -0.29, "ωB97M-V": -0.25}, {"member": "Bi", "r²SCAN+rVV10": -1.26, "HSE06-D3(BJ)": -1.17, "rev-vdW-DF2": -1.24, "RPBE": -1.33, "ωB97M-V": -1.22}, {"member": "C", "note": "Its own record lists a doubt. The program warned of one of its states in HSE06-D3(BJ).", "r²SCAN+rVV10": 0.39, "HSE06-D3(BJ)": 0.16, "rev-vdW-DF2": 0.58, "RPBE": 0.46}, {"member": "N", "note": "Its own record lists a doubt.", "r²SCAN+rVV10": 0.34, "HSE06-D3(BJ)": 0.24, "rev-vdW-DF2": 0.31, "RPBE": 0.29, "ωB97M-V": 0.34}, {"member": "O", "note": "Its own record lists a doubt.", "r²SCAN+rVV10": -0.55, "HSE06-D3(BJ)": -0.7, "rev-vdW-DF2": -0.44, "RPBE": -0.43}, {"member": "S", "note": "Its own record lists a doubt. Its deep reference's carrier lies at the surface, so the value depends on that depth.", "r²SCAN+rVV10": -0.68, "HSE06-D3(BJ)": -0.77, "rev-vdW-DF2": -0.52, "RPBE": -0.45}, {"member": "Sb", "r²SCAN+rVV10": -0.82, "HSE06-D3(BJ)": -0.73, "rev-vdW-DF2": -0.8, "RPBE": -0.86, "ωB97M-V": -0.76}, {"member": "Se", "note": "Its own record lists a doubt. Its deep reference's carrier lies at the surface, so the value depends on that depth.", "r²SCAN+rVV10": -0.84, "HSE06-D3(BJ)": -0.9, "rev-vdW-DF2": -0.67, "RPBE": -0.6}, {"member": "Si", "note": "Its own record lists a doubt. The program warned of one of its states in HSE06-D3(BJ).", "r²SCAN+rVV10": -0.4, "HSE06-D3(BJ)": -0.63, "rev-vdW-DF2": -0.2, "RPBE": -0.27}, {"member": "Te", "note": "Its own record lists a doubt. Its deep reference's carrier lies at the surface, so the value depends on that depth.", "r²SCAN+rVV10": -1.21, "HSE06-D3(BJ)": -1.2, "rev-vdW-DF2": -1.01, "RPBE": -0.99}], "agreement": {"margin": 0.03, "all methods but RPBE": {"on_each_member's_sign": {"agree": 10, "disagree": 0}, "on_each_pair's_order": {"agree": 39, "disagree": 4, "too_close_to_tell": 2}}, "all methods": {"on_each_member's_sign": {"agree": 10, "disagree": 0}, "on_each_pair's_order": {"agree": 38, "disagree": 4, "too_close_to_tell": 3}}, "HSE06-D3(BJ) against r²SCAN+rVV10": {"on_each_member's_sign": {"agree": 10, "disagree": 0}, "on_each_pair's_order": {"agree": 40, "disagree": 2, "too_close_to_tell": 3}, "mean_difference": -0.066, "mean_absolute_difference_as_percent_of_the_mean_size": 15.7, "mean_absolute_difference_in_changes_between_members_as_percent_of_their_mean_size": 20.9}, "rev-vdW-DF2 against r²SCAN+rVV10": {"on_each_member's_sign": {"agree": 10, "disagree": 0}, "on_each_pair's_order": {"agree": 43, "disagree": 1, "too_close_to_tell": 1}, "mean_difference": 0.101, "mean_absolute_difference_as_percent_of_the_mean_size": 16.8, "mean_absolute_difference_in_changes_between_members_as_percent_of_their_mean_size": 16.7}, "ωB97M-V against r²SCAN+rVV10": {"on_each_member's_sign": {"agree": 4, "disagree": 0}, "on_each_pair's_order": {"agree": 6, "disagree": 0}, "mean_difference": 0.025, "mean_absolute_difference_as_percent_of_the_mean_size": 3.7, "mean_absolute_difference_in_changes_between_members_as_percent_of_their_mean_size": 4.1}, "RPBE against r²SCAN+rVV10": {"on_each_member's_sign": {"agree": 10, "disagree": 0}, "on_each_pair's_order": {"agree": 42, "disagree": 0, "too_close_to_tell": 3}, "mean_difference": 0.081, "mean_absolute_difference_as_percent_of_the_mean_size": 18.0, "mean_absolute_difference_in_changes_between_members_as_percent_of_their_mean_size": 22.0}}}, {"quantity": "the segregation energy from a deep layer to the lowest site in the second outermost layer of the atoms that it replaces, with any cover left in place, in eV", "methods_and_checks": ["Plane-wave PAW DFT on slabs in the DFT code, with no zero-point terms. The structures were relaxed with r²SCAN+rVV10, and any other method is a single point on those. This sort of step missed our check against measurements. Against 6 measured segregation enthalpies on Si(001) and Ge(001), r²SCAN+rVV10 was off by 0.29 eV on average (53% of their mean size), and too low in 4. On the same structures the error was 0.30 eV (53%) in HSE06-D3(BJ), 0.26 eV (47%) in rev-vdW-DF2, 0.28 eV (51%) in RPBE. Of 9 differences over 0.3 eV between those cases, r²SCAN+rVV10 had the right sign in 8, and was off by 0.39 eV (72%) on average. The references are all one laboratory's, from growth that may not have reached equilibrium, and no compound was checked. RPBE has no dispersion term, so can put a state that dispersion binds, as it does a large adsorbed molecule, far too high. The methods' agreement is therefore also counted without it. "], "members": [{"member": "As", "r²SCAN+rVV10": -0.1, "HSE06-D3(BJ)": -0.1, "rev-vdW-DF2": -0.11, "RPBE": -0.1, "ωB97M-V": -0.11}, {"member": "Bi", "r²SCAN+rVV10": -0.62, "HSE06-D3(BJ)": -0.59, "rev-vdW-DF2": -0.59, "RPBE": -0.57, "ωB97M-V": -0.6}, {"member": "C", "note": "Its own record lists a doubt. The program warned of one of its states in HSE06-D3(BJ).", "r²SCAN+rVV10": -0.15, "HSE06-D3(BJ)": -0.3, "rev-vdW-DF2": -0.01, "RPBE": -0.13}, {"member": "N", "note": "Its own record lists a doubt.", "r²SCAN+rVV10": -0.26, "HSE06-D3(BJ)": -0.27, "rev-vdW-DF2": -0.19, "RPBE": -0.21, "ωB97M-V": -0.33}, {"member": "O", "note": "Its own record lists a doubt.", "r²SCAN+rVV10": -0.72, "HSE06-D3(BJ)": -0.77, "rev-vdW-DF2": -0.54, "RPBE": -0.61}, {"member": "S", "note": "Its own record lists a doubt. Its deep reference's carrier lies at the surface, so the value depends on that depth.", "r²SCAN+rVV10": -0.58, "HSE06-D3(BJ)": -0.63, "rev-vdW-DF2": -0.49, "RPBE": -0.46}, {"member": "Sb", "r²SCAN+rVV10": -0.38, "HSE06-D3(BJ)": -0.35, "rev-vdW-DF2": -0.35, "RPBE": -0.33, "ωB97M-V": -0.37}, {"member": "Se", "note": "Its own record lists a doubt. Its deep reference's carrier lies at the surface, so the value depends on that depth.", "r²SCAN+rVV10": -0.51, "HSE06-D3(BJ)": -0.55, "rev-vdW-DF2": -0.43, "RPBE": -0.4}, {"member": "Si", "note": "Its own record lists a doubt. The program warned of one of its states in HSE06-D3(BJ).", "r²SCAN+rVV10": -0.38, "HSE06-D3(BJ)": -0.55, "rev-vdW-DF2": -0.22, "RPBE": -0.28}, {"member": "Te", "note": "Its own record lists a doubt. Its deep reference's carrier lies at the surface, so the value depends on that depth.", "r²SCAN+rVV10": -0.62, "HSE06-D3(BJ)": -0.63, "rev-vdW-DF2": -0.56, "RPBE": -0.56}], "agreement": {"margin": 0.03, "all methods but RPBE": {"on_each_member's_sign": {"agree": 9, "disagree": 0, "too_close_to_tell": 1}, "on_each_pair's_order": {"agree": 35, "disagree": 4, "too_close_to_tell": 6}}, "all methods": {"on_each_member's_sign": {"agree": 9, "disagree": 0, "too_close_to_tell": 1}, "on_each_pair's_order": {"agree": 35, "disagree": 4, "too_close_to_tell": 6}}, "HSE06-D3(BJ) against r²SCAN+rVV10": {"on_each_member's_sign": {"agree": 10, "disagree": 0}, "on_each_pair's_order": {"agree": 39, "disagree": 1, "too_close_to_tell": 5}, "mean_difference": -0.042, "mean_absolute_difference_as_percent_of_the_mean_size": 12.5, "mean_absolute_difference_in_changes_between_members_as_percent_of_their_mean_size": 30.4}, "rev-vdW-DF2 against r²SCAN+rVV10": {"on_each_member's_sign": {"agree": 9, "disagree": 0, "too_close_to_tell": 1}, "on_each_pair's_order": {"agree": 39, "disagree": 2, "too_close_to_tell": 4}, "mean_difference": 0.083, "mean_absolute_difference_as_percent_of_the_mean_size": 19.7, "mean_absolute_difference_in_changes_between_members_as_percent_of_their_mean_size": 28.7}, "ωB97M-V against r²SCAN+rVV10": {"on_each_member's_sign": {"agree": 4, "disagree": 0}, "on_each_pair's_order": {"agree": 6, "disagree": 0}, "mean_difference": -0.0125, "mean_absolute_difference_as_percent_of_the_mean_size": 8.1, "mean_absolute_difference_in_changes_between_members_as_percent_of_their_mean_size": 17.3}, "RPBE against r²SCAN+rVV10": {"on_each_member's_sign": {"agree": 10, "disagree": 0}, "on_each_pair's_order": {"agree": 42, "disagree": 0, "too_close_to_tell": 3}, "mean_difference": 0.067, "mean_absolute_difference_as_percent_of_the_mean_size": 15.5, "mean_absolute_difference_in_changes_between_members_as_percent_of_their_mean_size": 19.0}}}]}